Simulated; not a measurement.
{"formula": "AlGeSe", "space_group": "R-3m", "property": "Seebeck coefficient against doping and temperature", "of": {"carriers": "holes"}, "method": {"name": "Boltzmann equation at a constant relaxation time, on r²SCAN's bands with spin–orbit coupling and without rVV10", "program": "The DFT code and BoltzTraP2 26.3.1", "known_error": "In our only tests with gaps over 1 eV in r²SCAN, on three oxides and TiCoSb, whose gaps reach 2.2 eV, it fell short of all 14 measured coefficients, typically by a third. Our checks add no k-points between the lines that a note describes, so a value can occasionally be off by several times what they show, above all where many bands cross near an edge, as in a supercell."}, "notes": ["Each mass is that of one parabolic band with as many holes and the same conductivity or Seebeck coefficient. Those are of the holes alone, and count the undoped crystal's own among them.", "While one sign of carrier conducts, the coefficient depends on how the relaxation time changes with energy, and not on its length. The second set of values has scattering in proportion to the density of states, which in doped crystals missed measurements by more, nearly always falling short, and sometimes had the wrong sign.", "Doping only moves the Fermi level in the static crystal's bands, which is crude at 10²¹ per cm³. Phonon drag and polarons are left out, and whether the crystal can be so doped or so heated isn't calculated."], "caution": "Some of these results are doubtful; see the notes after them.", "structure": {"cell": {"a": 3.859, "c": 33.795}, "sites": [["Al", "6c", 0, 0, 0.2522], ["Ge", "6c", 0, 0, 0.18], ["Se", "6c", 0, 0, 0.3827]], "relaxed_in": "r²SCAN+rVV10", "starting_structure": "a calculated one, made by putting other elements into a structure from the Materials Project or the Crystallography Open Database and relaxing it with the learned potential PET-OMat"}, "values": {"net_doping_per_cm3": [1e+18, 1e+19, 1e+20, 1e+21], "seebeck_coefficient_microvolt_per_K": {"300 K": [396, 201, 65, 19], "600 K": [491, 297, 138, 39], "900 K": [516, 364, 189, 61]}, "seebeck_coefficient_with_scattering_by_density_of_states_microvolt_per_K": {"300 K": [368, 171, 21, -8], "600 K": [441, 245, 80, -1], "900 K": [486, 302, 128, 11]}, "seebeck_coefficient_by_axis_microvolt_per_K": {"a": {"300 K": [396, 201, 65, 14], "600 K": [491, 296, 138, 31], "900 K": [524, 363, 187, 51]}, "c": {"300 K": [null, null, null, 119], "600 K": [null, null, null, 166], "900 K": [-365, null, 558, 187]}}, "conductivity_over_relaxation_time_1e18_per_ohm_m_s": {"300 K": [0.096, 0.9, 5.6, 44], "600 K": [0.071, 0.69, 5.6, 44], "900 K": [0.064, 0.6, 5.4, 43]}, "conductivity_over_relaxation_time_by_axis_1e18_per_ohm_m_s": {"a": {"300 K": [0.14, 1.4, 8.5, 63], "600 K": [0.11, 1.0, 8.3, 62], "900 K": [0.096, 0.89, 8.0, 60]}, "c": {"300 K": [null, null, null, 6.3], "600 K": [null, null, null, 7.6], "900 K": [0.0017, null, 0.08, 8.9]}}, "undoped_seebeck_coefficient_microvolt_per_K": {"600 K": 121, "900 K": 30}, "undoped_seebeck_coefficient_with_scattering_by_density_of_states_microvolt_per_K": {"600 K": 660, "900 K": 424}, "undoped_seebeck_coefficient_by_axis_microvolt_per_K": {"a": {"600 K": 254, "900 K": 125}, "c": {"600 K": -1109, "900 K": -792}}, "undoped_conductivity_over_relaxation_time_1e18_per_ohm_m_s": {"600 K": 0.00047, "900 K": 0.021}, "undoped_conductivity_over_relaxation_time_by_axis_1e18_per_ohm_m_s": {"a": {"600 K": 0.00064, "900 K": 0.028}, "c": {"600 K": 0.00014, "900 K": 0.0065}}, "undoped_carriers_of_each_sign_per_cm3": {"600 K": 3900000000000000.0, "900 K": 2e+17}, "fermi_level_below_the_valence_band_top_eV": {"300 K": [-0.07, 0.0, 0.12, 0.5], "600 K": [-0.19, -0.07, 0.09, 0.49], "900 K": [-0.33, -0.15, 0.06, 0.47]}, "conductivity_mass_in_electron_masses": {"300 K": [0.29, 0.31, 0.5, 0.64], "600 K": [0.4, 0.41, 0.51, 0.65], "900 K": [0.47, 0.47, 0.52, 0.66]}, "seebeck_mass_in_electron_masses": {"300 K": [0.47, 0.45, 0.47, 0.62], "600 K": [0.49, 0.5, 0.59, 0.66], "900 K": [0.56, 0.57, 0.63, 0.69]}, "highest_power_factor_over_relaxation_time_1e10_W_per_m_K2_s": {"300 K": 4.7, "600 K": 13, "900 K": 22}, "doping_at_that_power_factor_per_cm3": {"300 K": 3e+20, "600 K": 3e+20, "900 K": 3e+20}, "seebeck_coefficient_at_that_power_factor_microvolt_per_K": {"300 K": 59, "600 K": 96, "900 K": 128}, "with_a_coefficient_of_at_least_100_microvolt_per_K": {"highest_power_factor_over_relaxation_time_1e10_W_per_m_K2_s": {"300 K": 3.7, "600 K": 13}, "doping_at_that_power_factor_per_cm3": {"300 K": 1e+19, "600 K": 3e+20}, "seebeck_coefficient_at_that_power_factor_microvolt_per_K": {"300 K": 177, "600 K": 100}}, "gap_of_these_bands_eV": 1.02}, "ground_state": {"method": "r²SCAN+rVV10", "program": "dft", "energy_above_hull_meV_per_atom": 12, "magnetic_order": "none"}, "notes_on_the_results": {"notes": ["The undoped crystal's own electrons and holes change the coefficient by 10 μV/K or more up to 10¹⁸ per cm³ at 900 K, and the second set's often at heavier doping and lower temperature too. Those values hang on the gap, and on giving electrons and holes the same relaxation time. r²SCAN usually makes a gap too narrow. HSE06 gives these bands a gap of 1.27 eV.", "The bands have a gap of 1.02 eV, against a gap of 1.12 eV without spin–orbit coupling.", "Within 0.3 eV of their top, the valence bands have maxima at the zone-boundary point k = (0, 0, 1.5) (one valley) and at the zone-boundary point k = (0, 0, 1.5) (one valley, 0.16 eV lower). Here k is in the reciprocal axes of the conventional cell. Valleys with a barrier of under 15 meV between them count as one. Where two bands cross, the interpolation can make the crossing look like a valley.", "The sums count the calculated bands' states within 1.2 eV of the band edges, with BoltzTraP2's limit on the Fermi function's argument (fd._FD_XMAX) set to 60. For the second set, our script finds the mean squared velocity at each energy in bins of 0.005 meV, on up to eight randomly shifted k-meshes.", "BoltzTraP2 interpolated the bands from 862 k-points that symmetry leaves distinct, and misses further points near the edges by about 1 meV. The crystal's lattice planes lie up to 11.3 Å apart, so each k-point near a band edge was put on a line of 16 across the zone, at right angles to those planes. As a check, the sums were repeated with lines of half as many, and with a Fourier series that is smoother from one line to the next, each time with other random shifts. That changes the given tables of Seebeck coefficients and conductivities by 5% or less, with a coefficient's size taken as at least 86 μV/K and at most 500. Any that it changes by over 5%, or doesn't give, is null, as is an axis's coefficient wherever its conductivity is. So is any mass or power factor that rests on one, or itself changes by over 10%, or whose best doping isn't settled.", "The undoped values hang on the gap, and the coefficient above all on the assumption that electrons and holes have the same relaxation time. At 600 K they hold only for a perfect crystal, since a real one's defects can outnumber so few carriers. At 300 K so few carriers cross the gap that they aren't given.", "The values without an axis are for grains of all orientations side by side. It can conduct under 5% as well along c as it does at best, so the coefficient there is of little use, and a few carriers of the other sign can set it.", "The highest power factor is sought among the dopings of 10¹⁷ to 10²¹ per cm³ that give the coefficient the carriers' own sign, and leave the Fermi level within 0.5 eV of the gap. At 300 and 600 K its coefficient is under 100 μV/K in size, so the carriers' own conduction of heat would leave a poor thermoelectric.", "The remaining notes are on the crystal's structure and ground state.", "At its size, the gap in r²SCAN+rVV10 is typically 20 to 40% too narrow, by our tests, and can be under half the real one."]}, "run_times": {"this_property": ["r²SCAN single point, 2 runs (6 atoms): 5 s (100 k-points) and 10 s (338 k-points) on 4 vCPUs (AMD EPYC).", "r²SCAN single point with band energies, 3 runs (6 atoms, 100 k-points): from 6 s (bands at 17 k-points) to 10 s (bands at 60 k-points) on 4 vCPUs (AMD EPYC), summing to 22 s.", "r²SCAN+SOC single point with band energies, 3 runs (6 atoms, 100 k-points): from 9 s (bands at 70 k-points) to 11 s (bands at 114 k-points) on 16 vCPUs, summing to 30 s.", "r²SCAN+SOC single point with band energies, 3 runs (6 atoms, 100 k-points, bands at 226 k-points): 1.9 to 2.3 min each on 4 vCPUs (Intel Xeon), summing to 6.2 min.", "BoltzTraP2, band interpolation and Boltzmann transport, 3 runs (6 atoms, 7 bands): from 13 s (438 irreducible k-points) to 19 s (862 irreducible k-points) on 4 vCPUs (AMD EPYC), summing to 48 s.", "BoltzTraP2, band interpolation and search for valleys (6 atoms, 7 bands, 190 irreducible k-points): 3 s on 4 vCPUs (Intel Xeon).", "Together these used 39 vCPU-minutes."]}}